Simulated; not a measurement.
{"material": "amorphous SiO₂/largely crystalline HfO₂ with an oxide layer of Te, at 10.9×10¹⁴ cations/cm²", "family": "thinner and thicker dipole layers between amorphous silica and largely crystalline hafnia", "design": {"dopant": "Te", "codopant": null, "share": 50, "cations": 12}, "added_cations_1e14_per_cm2": {"Te": 10.88}, "method": "Learned potentials made this structure. NEP89 quenched the two films, and PET-MAD relaxed them, and then, with every mass set to 25 u, melted the middle of the stack at 5000 K, held it at 3200 K for 4.5 ps, cooled it to 1400 K in 9 ps and then to 100 K, and relaxed it. r²SCAN at 500 eV (PAW, Γ point, dipole correction) then relaxed it for up to 12 steps, towards 0.12 eV/Å. Atoms tagged 0 stayed where the potentials put them, and those tagged 2 moved as one body. The undoped stacks' and crystalline oxides' values were calculated beforehand in the DFT code, with the same PAW files. A threshold shift is the vacuum step of a blank, which is the same stack with a layer of HfO₂, less this stack's. The blank's layer has as many cations as this one. What HSE06 adds to the blank is taken from a blank with eight. No cell was tested for whether bonds still join the silica to the hafnia.", "check_against_measurements": "At this dose the method failed its check. With La, Al and Y, mean shifts from the blank were 0.37 V off, where predicting no shift gives 0.29, though the three came out in the measured order. From the stack with no layer, which wasn't the check's zero, they were 0.20 V off. The measured values were interpolated or scaled from other doses, and the other elements and quantities are unchecked at this one. No measured shift was compared for Te.", "limits": "There is no silicon channel, gate metal or fixed charge, and the layer was put at the interface by hand. The potentials have no explicit long-range electrostatics. PET-MAD's energies favour large dipoles more than r²SCAN's do, so it probably exaggerates differences between layers. The slab's free faces can set its gap. The melt's height is fixed by an assumed volume for each oxide, which the added thickness mostly repeats.", "note": "This is one small glass. Its step scatters from glass to glass by 0.6 to 1.2 V, depending on the layer, so only the mean of many is a prediction. A state's shares are as the DFT code divides it among the atoms, and another division would give other shares.", "zero_of_the_shifts": "The blank only adds HfO₂ to HfO₂, which should shift nothing, yet its vacuum step lies 0.41 ± 0.05 V from that of the stack with no layer, for an unknown cause. So the zero of these shifts is unsure by about that much, and those from the blank were mostly more negative than the measured ones.", "threshold_shift_of_all_cells_V": {"mean": -0.941, "standard_error": 0.08, "cells": 128, "mean_from_the_stack_with_no_layer": -0.531}, "r2SCAN": {"vacuum_step_hafnia_less_silica_eV": -0.982, "slab_gap_eV": 2.75, "highest_filled_state_shares": {"O": 0.71, "Si": 0.0, "Hf": 0.04, "Te": 0.25}, "lowest_empty_state_shares": {"O": 0.46, "Si": 0.02, "Hf": 0.02, "Te": 0.5}, "threshold_shift_V": -0.908, "largest_force_left_eV_per_angstrom": 1.104, "dopants": {"Te": {"effective_coordination_number": 3.47, "oxygen_bond_angstrom": 1.947, "share_of_its_oxygens_on_Si": 0.26, "share_of_its_oxygens_on_Hf": 0.53}}, "Si_O_Si_bridges": 43, "oxygens_on_one_Si": 10, "O_O_bonds": 0}, "structure_from_the_learned_potentials": {"cell_angstrom": [10.5, 10.5, 32.0], "elements": "O Si O O O O O O Si Si O O O Si O O O Si O O Si O O O Si Si O Si Si Si Si O O O O O O Si Si O Si O Si O O O O O Si Si O O O Si O O O Si O O Si O Si O O Si Si O O O O O Hf O O O Hf O O O O O O O O O Hf O Hf O O O O O O O Hf O O O O O Hf O Hf O O O Hf O Hf Hf Hf O O O Hf O Hf Hf O O O Hf Hf O Hf O Hf O O Hf O O O Hf O Hf Hf Hf O Hf O O O O O O O Te Te O Te O O Te Te Te O Te O Te O O Te O O Te O O O O O O Te O Te O O O", "tags": "110000110001111101010001101100011000100010010101110001001001010101101000212111222211222212122122111221111212222212121111211221222122111112122111111111111111111111111111111111111111", "positions_angstrom": [[3.528, 9.412, 19.224], [0.659, 1.326, 9.412], [7.84, 9.416, 5.839], [8.157, 5.403, 7.628], [1.144, 0.239, 6.085], [3.814, 4.537, 5.826], [7.092, 8.746, 10.389], [6.599, 0.853, 9.952], [5.002, 1.686, 6.361], [2.759, 5.348, 6.789], [5.724, 2.92, 5.615], [4.026, 4.742, 12.09], [4.596, 9.673, 10.325], [3.78, 9.225, 11.685], [8.025, 0.477, 14.306], [1.865, 4.701, 13.484], [7.448, 3.324, 9.136], [9.704, 5.534, 11.354], [1.737, 1.59, 8.208], [2.689, 8.055, 11.368], [8.158, 5.497, 6.0], [0.932, 2.723, 5.887], [3.029, 6.828, 6.207], [9.405, 5.084, 9.845], [8.382, 8.257, 11.264], [9.995, 9.21, 8.891], [9.7, 8.698, 10.401], [9.982, 2.582, 11.84], [6.322, 9.556, 6.405], [4.019, 7.942, 6.823], [8.679, 4.283, 8.678], [5.391, 5.678, 10.144], [8.564, 6.676, 11.592], [1.177, 5.092, 6.687], [6.14, 9.698, 8.023], [0.122, 8.522, 5.842], [8.556, 1.87, 12.059], [4.744, 5.787, 8.685], [5.435, 4.437, 6.07], [9.903, 0.354, 8.94], [5.365, 4.46, 11.223], [5.652, 0.36, 5.744], [0.051, 3.935, 6.465], [5.258, 3.065, 10.384], [9.838, 3.474, 7.86], [2.891, 10.38, 12.524], [8.956, 8.503, 7.878], [1.703, 0.741, 10.523], [2.034, 1.183, 12.049], [6.195, 2.288, 9.284], [4.578, 7.365, 8.259], [5.369, 8.294, 5.991], [9.338, 4.465, 5.511], [7.998, 9.34, 14.269], [8.583, 6.984, 5.6], [2.973, 9.179, 6.732], [10.437, 2.523, 10.265], [1.333, 9.26, 6.689], [5.412, 1.902, 7.906], [3.008, 2.427, 12.41], [9.041, 8.372, 6.257], [9.134, 8.837, 15.343], [1.845, 1.586, 6.588], [8.278, 8.948, 12.735], [5.596, 4.886, 7.632], [3.186, 3.84, 13.174], [6.091, 9.815, 9.655], [3.397, 1.702, 6.178], [0.691, 6.257, 11.428], [3.217, 5.222, 8.371], [0.969, 8.95, 8.246], [6.674, 5.241, 5.371], [6.515, 7.723, 26.203], [0.596, 1.69, 12.672], [10.471, 5.984, 26.576], [4.118, 5.876, 22.851], [2.961, 9.496, 21.228], [2.108, 6.293, 18.452], [2.413, 9.48, 26.623], [5.218, 9.472, 26.572], [2.731, 4.225, 24.799], [0.012, 4.236, 24.613], [4.175, 9.457, 23.001], [9.593, 1.073, 20.79], [2.414, 5.975, 26.617], [7.987, 0.726, 24.812], [6.513, 0.723, 26.199], [7.659, 9.477, 26.629], [0.254, 4.204, 22.492], [0.018, 0.727, 24.616], [2.953, 2.111, 16.416], [10.463, 2.488, 26.567], [2.737, 0.725, 24.808], [4.162, 3.72, 14.501], [5.268, 7.717, 24.614], [7.99, 7.73, 24.818], [0.274, 0.672, 22.434], [6.622, 2.523, 22.686], [1.716, 4.182, 21.016], [5.261, 4.222, 24.606], [2.407, 2.479, 26.618], [9.803, 1.652, 17.894], [5.616, 0.639, 22.531], [9.387, 9.558, 22.83], [8.083, 2.487, 21.224], [0.02, 7.741, 24.623], [1.706, 0.34, 17.781], [7.984, 4.231, 24.806], [3.852, 5.974, 25.09], [7.654, 2.477, 26.618], [9.102, 5.98, 25.102], [1.264, 4.229, 26.196], [5.565, 7.741, 22.534], [5.267, 0.719, 24.611], [1.458, 9.481, 22.765], [5.216, 5.968, 26.568], [8.139, 9.422, 21.134], [4.915, 8.836, 12.784], [0.306, 7.771, 22.51], [8.172, 5.985, 21.275], [5.212, 2.475, 26.565], [1.473, 6.04, 22.61], [8.462, 5.73, 14.215], [1.269, 7.73, 26.206], [1.264, 0.729, 26.201], [6.694, 5.98, 22.687], [3.853, 9.476, 25.095], [7.659, 5.973, 26.627], [9.097, 2.48, 25.093], [6.69, 9.399, 22.773], [10.469, 9.488, 26.587], [3.848, 2.476, 25.088], [5.253, 5.99, 19.376], [4.024, 2.621, 22.917], [7.333, 2.994, 14.462], [6.534, 4.445, 18.595], [0.239, 6.688, 16.362], [6.509, 4.224, 26.194], [0.031, 0.105, 19.017], [9.106, 9.48, 25.107], [2.738, 7.728, 24.811], [5.519, 4.238, 22.424], [1.415, 2.35, 22.621], [9.451, 5.951, 22.987], [9.803, 4.158, 12.218], [9.374, 2.477, 22.943], [9.423, 7.635, 21.068], [4.356, 3.886, 20.777], [7.886, 6.109, 19.13], [2.936, 2.608, 21.213], [8.029, 1.996, 17.391], [6.613, 4.442, 12.263], [0.474, 8.416, 15.616], [6.582, 8.821, 14.916], [4.114, 7.772, 21.15], [6.383, 7.276, 18.563], [3.573, 3.811, 16.406], [6.968, 1.63, 13.172], [1.355, 0.192, 20.588], [0.375, 6.836, 18.404], [7.378, 2.485, 19.127], [3.554, 0.443, 18.121], [9.389, 4.267, 21.017], [6.873, 7.801, 20.829], [2.858, 6.166, 21.11], [6.899, 4.271, 20.775], [8.816, 9.614, 19.263], [1.993, 6.692, 12.729], [6.367, 6.04, 17.097], [7.985, 3.85, 17.099], [5.138, 3.483, 17.424], [4.49, 9.974, 16.745], [4.185, 0.679, 21.154], [7.06, 0.668, 21.065], [4.772, 9.557, 14.724], [0.619, 7.583, 13.799], [6.868, 4.954, 14.25], [0.384, 8.706, 17.862], [1.606, 7.761, 20.814], [5.315, 0.79, 14.355]]}, "structure_after_r2SCAN": {"cell_angstrom": [10.5, 10.5, 32.0], "elements": "O Si O O O O O O Si Si O O O Si O O O Si O O Si O O O Si Si O Si Si Si Si O O O O O O Si Si O Si O Si O O O O O Si Si O O O Si O O O Si O O Si O Si O O Si Si O O O O O Hf O O O Hf O O O O O O O O O Hf O Hf O O O O O O O Hf O O O O O Hf O Hf O O O Hf O Hf Hf Hf O O O Hf O Hf Hf O O O Hf Hf O Hf O Hf O O Hf O O O Hf O Hf Hf Hf O Hf O O O O O O O Te Te O Te O O Te Te Te O Te O Te O O Te O O Te O O O O O O Te O Te O O O", "tags": "110000110001111101010001101100011000100010010101110001001001010101101000212111222211222212122122111221111212222212121111211221222122111112122111111111111111111111111111111111111111", "positions_angstrom": [[2.582, 9.346, 18.456], [0.656, 1.314, 9.4], [7.84, 9.416, 5.839], [8.157, 5.403, 7.628], [1.144, 0.239, 6.085], [3.814, 4.537, 5.826], [7.113, 8.735, 10.364], [6.623, 0.854, 9.935], [5.002, 1.686, 6.361], [2.759, 5.348, 6.789], [5.724, 2.92, 5.615], [4.053, 4.719, 12.13], [4.643, 9.68, 10.369], [3.7, 9.266, 11.648], [8.083, 0.506, 14.16], [1.752, 4.73, 13.336], [7.448, 3.324, 9.136], [9.685, 5.54, 11.349], [1.737, 1.59, 8.208], [2.565, 8.176, 11.275], [8.158, 5.497, 6.0], [0.932, 2.723, 5.887], [3.029, 6.828, 6.207], [9.399, 5.092, 9.837], [8.419, 8.229, 11.21], [9.995, 9.21, 8.891], [9.742, 8.625, 10.359], [9.993, 2.593, 11.815], [6.322, 9.556, 6.405], [4.019, 7.942, 6.823], [8.679, 4.283, 8.678], [5.372, 5.659, 10.152], [8.513, 6.654, 11.6], [1.177, 5.092, 6.687], [6.14, 9.698, 8.023], [0.122, 8.522, 5.842], [8.543, 1.906, 11.935], [4.744, 5.787, 8.685], [5.435, 4.437, 6.07], [9.903, 0.354, 8.94], [5.374, 4.426, 11.236], [5.652, 0.36, 5.744], [0.051, 3.935, 6.465], [5.232, 3.056, 10.348], [9.838, 3.474, 7.86], [2.947, 10.473, 12.493], [8.956, 8.503, 7.878], [1.628, 0.626, 10.497], [1.984, 1.176, 11.979], [6.194, 2.291, 9.279], [4.578, 7.365, 8.259], [5.369, 8.294, 5.991], [9.338, 4.465, 5.511], [8.224, 9.378, 14.142], [8.583, 6.984, 5.6], [2.973, 9.179, 6.732], [10.489, 2.536, 10.253], [1.333, 9.26, 6.689], [5.412, 1.902, 7.906], [2.872, 2.509, 12.094], [9.041, 8.372, 6.257], [9.438, 9.111, 15.181], [1.845, 1.586, 6.588], [8.442, 9.024, 12.602], [5.596, 4.886, 7.632], [3.036, 3.816, 13.026], [6.115, 9.819, 9.652], [3.397, 1.702, 6.178], [0.631, 6.315, 11.396], [3.217, 5.222, 8.371], [0.969, 8.95, 8.246], [6.674, 5.241, 5.371], [5.73, 7.652, 25.569], [0.56, 1.659, 12.649], [9.687, 5.914, 25.943], [3.387, 5.852, 22.272], [2.154, 9.42, 20.518], [1.313, 5.876, 18.181], [1.628, 9.41, 25.99], [4.433, 9.402, 25.939], [1.947, 4.155, 24.166], [-0.772, 4.166, 23.979], [3.37, 9.4, 22.35], [8.709, 0.866, 20.204], [1.629, 5.904, 25.984], [7.203, 0.656, 24.178], [5.729, 0.653, 25.566], [6.875, 9.406, 25.996], [-0.506, 4.13, 21.86], [-0.766, 0.657, 23.982], [1.64, 2.6, 16.264], [9.679, 2.417, 25.933], [1.953, 0.655, 24.175], [3.684, 3.47, 14.486], [4.484, 7.647, 23.981], [7.206, 7.66, 24.185], [-0.507, 0.58, 21.804], [5.828, 2.451, 22.09], [0.966, 4.112, 20.404], [4.476, 4.152, 23.973], [1.623, 2.409, 25.985], [8.93, 1.652, 17.365], [4.774, 0.576, 21.888], [8.599, 9.475, 22.225], [7.279, 2.407, 20.646], [-0.764, 7.671, 23.99], [0.621, 0.017, 16.838], [7.2, 4.161, 24.173], [3.067, 5.904, 24.456], [6.87, 2.406, 25.984], [8.318, 5.91, 24.469], [0.479, 4.158, 25.563], [4.744, 7.684, 21.898], [4.482, 0.648, 23.978], [0.674, 9.422, 22.081], [4.432, 5.898, 25.935], [7.339, 9.408, 20.54], [4.74, 8.675, 12.808], [-0.468, 7.689, 21.892], [7.407, 5.931, 20.671], [4.428, 2.405, 25.932], [0.674, 5.942, 22.01], [8.204, 5.603, 14.417], [0.485, 7.66, 25.573], [0.48, 0.659, 25.567], [5.93, 5.952, 22.068], [3.069, 9.405, 24.461], [6.875, 5.903, 25.994], [8.313, 2.41, 24.459], [5.895, 9.346, 22.129], [9.685, 9.418, 25.954], [3.064, 2.406, 24.455], [4.453, 5.97, 18.888], [3.228, 2.53, 22.259], [7.294, 2.853, 14.333], [5.604, 4.365, 18.15], [-0.131, 6.538, 16.051], [5.725, 4.154, 25.561], [-0.893, -0.022, 18.384], [8.322, 9.41, 24.473], [1.954, 7.658, 24.178], [4.738, 4.2, 21.84], [0.643, 2.251, 21.938], [8.664, 5.886, 22.351], [9.794, 4.16, 12.202], [8.6, 2.395, 22.3], [8.656, 7.597, 20.429], [3.641, 3.78, 20.159], [7.076, 6.046, 18.527], [2.184, 2.54, 20.557], [7.179, 1.938, 16.82], [6.604, 4.334, 12.267], [0.604, 8.352, 15.732], [6.862, 8.676, 14.69], [3.347, 7.751, 20.465], [5.587, 7.217, 18.028], [2.74, 4.017, 16.098], [6.983, 1.548, 13.0], [0.513, 0.117, 19.865], [-0.399, 6.437, 17.924], [6.604, 2.472, 18.558], [2.436, 0.382, 17.356], [8.63, 4.199, 20.389], [6.091, 7.76, 20.19], [2.078, 6.08, 20.448], [6.143, 4.219, 20.241], [7.904, 9.527, 18.569], [1.99, 6.76, 12.634], [5.44, 5.953, 16.575], [7.015, 3.835, 16.539], [4.16, 3.4, 17.17], [3.186, 10.093, 15.829], [3.355, 0.601, 20.474], [6.205, 0.619, 20.423], [4.964, 9.295, 14.626], [0.789, 7.718, 13.768], [6.65, 4.761, 14.409], [-0.202, 8.348, 17.736], [0.85, 7.628, 20.227], [5.411, 0.551, 14.353]]}, "run_times": ["melt and quench of 2 cells with the learned potential PET-MAD, 64 runs (180 atoms): 2,871 to 10,060 s each on 4 vCPUs (AMD EPYC, Intel Xeon).", "r²SCAN relaxation, 128 runs (180 atoms): 181 to 1,734 s each on 16 vCPUs (AMD EPYC, Intel Xeon).", "HSE06 single point, 4 runs (180 atoms): 1,315 to 2,470 s each on 16 vCPUs (Intel Xeon)."]}